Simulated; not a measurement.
{"subject": "A step of wet etching: the Sn–O bond of Sn(OH)₃–OSn(OH)₃, attacked in water by HO₂⁻, keeping its O–O bond, with 3 further water molecules", "context": "The cluster is a free molecule that stands for one site of SnO₂, with no lattice to hold it. A metal starts with at most four neighbours here, fewer than it has in many solids, and so may react far more easily than its film. Its levels include its uptake of water, which is taken to be fast, so they aren't like for like with a nonmetal's. It can take up only the case's own few waters, which it shares with any second metal, so it may still have too few. The etchant is met in the SC-1 clean. Clusters and etchants are crossed systematically, so this needn't be a workable etch, and one step's rate isn't a film's etch rate.", "cluster_smiles": "[OH][Sn]([OH])([OH])[O:2][Sn:1]([OH])([OH])[OH]", "etchant_smiles": "[O-:3]O", "numbered_atoms": "1 is the centre, 2 leaves it, and 3 or an atom like it attacks. Protons on N, O, S and halogens are free to move, so the names are of the starting forms.", "total_charge": -1, "method": {"search": "A learned potential (OrbMol-v2), with a correction for the solvent that we fitted to DFT, searched at random for the complexes, intermediates and saddles, with protons passing directly or by way of the other molecules. It kept only paths on which the named etchant breaks the named bond, though a water may bind the centre too, and which leave the cluster's other bonds whole. So an attack by another of the molecules, on another bond or on a capping group may be faster. It also left out structures with a further bridge to a metal, which can be much lower. Most of that search ran on a quicker network that we taught to copy the potential, which then refined the lowest. A second search tried more of the waters on each metal, and other ways of sharing them and their protons, at the minima and saddles of the likelier paths, and a third did so again at those that then seemed to decide the barrier. DFT converged those that seemed clearly lower, and ωB97M-V chose among them. B3LYP-D4 binds each of a metal's ligands about 10 kJ/mol more weakly than ωB97M-V. That, and its liking for H₃O⁺, were then allowed for in choosing those forms, the paths and the side wells. All structures are closed shells, so no path by way of radicals, or of the solid's own electrons and holes, was searched.", "structures_and_vibrations": "B3LYP-D4 in PySCF, in a C-PCM continuum of water with SMD's radii (but at least 2 Å for metals), then converged the lowest candidates, followed each saddle downhill to both its ends by relaxations in short steps, and gave the vibrations, by differences of its forces. Its basis is def2-SVP on H to F, and def2-TZVP on heavier atoms without the main groups' f functions, with diffuse functions on N, chalcogens and halogens. Every structure, vibration and energy here is from DFT or beyond. ", "energies": "Final energies are single points by PySCF, in the def2-TZVPD basis with density fitting, in SMD's continuum of water at 25 °C, with SMD18's radii for Br and I and at least 2 Å for each metal. Elements past Kr have def2's scalar-relativistic core potentials, and there is no other relativity, no spin–orbit coupling and no counterpoise correction. The second continuum is C-PCM, with 1.2 times the van der Waals radii (1.32 Å for H, and at least 2.4 Å for metals) and no surface tensions. The values in a vacuum are on the same structures. There most ions with two or more negative charges don't bind their last electrons, which only the basis holds in. CCSD(T) is a composite estimate of its basis limit in a vacuum, with ωB97M-V's solvation energy added: Hartree–Fock in quadruple zeta, MP2's correlation extrapolated from triple and quadruple zeta (both by PySCF), and Psi4's DLPNO-CCSD(T) less its local MP2 in triple zeta, with its normal cut-offs, but for a tight one on pairs and looser ones on triples. The bases are jun-cc-pV(n+d)Z for H, B to F and Al to Cl, cc-pwCVnZ for the d block, and aug-cc-pwCVnZ less its highest diffuse shell for the heavier p block, with core potentials from Cu on. The d block's outer cores and the heavier p block's d shells are correlated, and other cores are frozen. On 14 small reactions of ours, the local approximation was 0.014 eV (0.6% of their mean size) from canonical CCSD(T) on average, and at most 0.04 eV (3%), and bound every complex a little too weakly.", "charges_and_bond_orders": "Charges, Wiberg's bond orders (both in intrinsic atomic orbitals) and frontier levels are ωB97M-V's in SMD. Atoms are numbered by their lines in that point's own structure, and angles are in degrees.", "free_energies": "A free energy adds to each method's energy the zero-point and thermal terms of a rigid rotor and harmonic oscillator, with Grimme's free-rotor entropy for soft modes, at 1 mol/L. Each state is the lowest arrangement that was found for it, with no symmetry number or entropy of conformers, so values are for one bond. Changes of conformer and of hydrogen bonds, the moves of protons away from an intermediate's centre or within the reactants' and products' complexes, and a metal's uptake of water are all taken to be fast.", "barriers_and_rates": "The barrier is the largest rise in free energy along the path, from the separate reactants, their complex, or any intermediate that is reached before that rise's top. B3LYP-D4, with estimated thermal terms, judges which minima off the path are so reached. But where such a minimum seemed deep enough to raise the barrier, and its way in lay within about 30 kJ/mol of that top, ωB97M-V at 25 °C settles it for all methods. Every method's barrier is along the path that is lowest by ωB97M-V, which needn't be its own lowest. Rates are Eyring's, with no tunnelling or recrossing. The continuum is that of pure water at 25 °C at every temperature, which is a rough stand-in for a hot or concentrated bath, and its own entropy is counted in the energy. Bringing molecules together costs a gas's entropy here, so a barrier from the separate reactants probably grows too fast with temperature, by roughly 15 kJ/mol in 100 K, and these rates give no reliable activation energy."}, "known_errors": "These calculations missed their check against measurements, in every method. On 31 measured rates of molecules in water, ωB97M-V's barriers are 13 kJ/mol (17%) off on average, which is over a hundredfold in rate. It orders 49 of 53 clearly different pairs of molecules' rates rightly, but its differences are about as far off as the measured ones are large. Against 19 etch rates of Si, Ge and their compounds, each taken as one site's barrier, it's 27 kJ/mol (30%) off, and orders only 16 of 21 clear pairs rightly, so it doesn't predict selectivities. Its 22 activation energies are 30 kJ/mol (51%) too low on average. No molecule tested an oxidation, fluoride's attack on Si, or any bond of Si or Ge but Si–O, and nothing tested HfO₂, ZrO₂, a low-k film or any III–V compound but AlN. For metals, ωB97M-V's barriers are 15 kJ/mol (29%) too low on average for eight exchanges on dissolved Al and Ga. Against nine etch rates of metals' oxides they are 44 (54%) too low, and order only 8 of 14 clear pairs rightly. In our own tests, three new searches in place of the one, with an earlier and less thorough way of following them up, moved 102 barriers by 4 kJ/mol (6%) on average, 13 of them by over 10, and by at most 26. Converging and vibrating the structures again in a triple-zeta basis on every atom moved 21 smaller cases' barriers by 1.2 kJ/mol (1.4%) on average, and by at most 4. The forces leave out the grid's response. Adding it, on a finer grid, moved 34 structures' free energies by 0.3 kJ/mol on average (0.4% of a typical barrier), and by at most 3.", "separate_reactants": {"about": "The zero of every level is the cluster alone at 1 mol/L, and the etchant together with its waters at 1 mol/L, each in the continuum. Its metal has taken up no more water there, so the other levels include any that it then binds. The etchant's waters are arranged as in a further search, for forms with fewer hydrogen bonds, whose softer vibrations lower the free energy. ", "cluster": {"centre": "Sn6", "centre's_charge": 2.04, "centre's_neighbours": [{"atoms": "Sn6–O5", "group": "O(Sn), which leaves", "length_ang": 1.967, "bond_order": 0.71, "charge": -1.03, "hydrogen_bonds_accepted": 0}, {"atoms": "Sn6–O7", "group": "OH", "length_ang": 1.975, "bond_order": 0.72, "charge": -0.91, "hydrogen_bonds_accepted": 0, "angle_from_the_leaving_atom": 105}, {"atoms": "Sn6–O8", "group": "OH", "length_ang": 1.995, "bond_order": 0.66, "charge": -0.9, "hydrogen_bonds_accepted": 1, "angle_from_the_leaving_atom": 103}, {"atoms": "Sn6–O9", "group": "OH", "length_ang": 1.979, "bond_order": 0.71, "charge": -0.91, "hydrogen_bonds_accepted": 0, "angle_from_the_leaving_atom": 114}], "highest_filled_eV": -11.376, "lowest_empty_eV": -0.592}, "etchant_with_its_waters": {"molecules": "HO₂⁻ + 3 H₂O", "highest_filled_eV": -8.871, "imaginary_modes_counted_as_real_per_cm": ["54i"]}}, "mechanism": "binding first: the metal takes a new group, beside its waters or in place of one, and the bond breaks afterwards", "lowest_path_found": [{"point": "the reactants' complex", "molecules": "Sn₂H₁₁O₁₀⁻ + H₂O₂", "free_energy_at_25_C_kJ_per_mol": {"ωB97M-V": -115.4, "PBE0-D3(BJ)": -97.2, "r²SCAN-D4": -121.5, "LC-ωPBE-D3(BJ)": -106.1, "ωB97M-V in C-PCM": -134.7}, "energy_without_thermal_terms_by_ωB97M-V_kJ_per_mol": -215.6, "centre": "Sn6", "centre's_charge": 1.98, "centre's_neighbours": [{"atoms": "Sn6–O5", "group": "OH(Sn), which leaves", "length_ang": 2.122, "bond_order": 0.42, "charge": -0.86, "hydrogen_bonds_accepted": 0}, {"atoms": "Sn6–O8", "group": "OH", "length_ang": 2.035, "bond_order": 0.61, "charge": -0.96, "hydrogen_bonds_accepted": 0, "angle_from_the_leaving_atom": 176}, {"atoms": "Sn6–O9", "group": "OH", "length_ang": 2.02, "bond_order": 0.59, "charge": -0.89, "hydrogen_bonds_accepted": 1, "angle_from_the_leaving_atom": 85}, {"atoms": "Sn6–O12", "group": "OH", "length_ang": 2.023, "bond_order": 0.58, "charge": -0.89, "hydrogen_bonds_accepted": 2, "angle_from_the_leaving_atom": 85}, {"atoms": "Sn6–O13", "group": "OH", "length_ang": 2.004, "bond_order": 0.66, "charge": -0.94, "hydrogen_bonds_accepted": 0, "angle_from_the_leaving_atom": 89}]}, {"point": "saddle 1", "what": "Between the two ends of its descents, Sn6–O11 forms.", "unstable_mode_per_cm": "60i", "that_mode_mostly_changes": ["Sn6–O11"], "free_energy_at_25_C_kJ_per_mol": {"ωB97M-V": -110.2, "PBE0-D3(BJ)": -87.7, "r²SCAN-D4": -116.5, "LC-ωPBE-D3(BJ)": -99.2, "ωB97M-V in C-PCM": -130.6}, "energy_without_thermal_terms_by_ωB97M-V_kJ_per_mol": -208.0, "centre": "Sn6", "centre's_charge": 1.95, "centre's_neighbours": [{"atoms": "Sn6–O5", "group": "OH(Sn), which leaves", "length_ang": 2.144, "bond_order": 0.4, "charge": -0.86, "hydrogen_bonds_accepted": 0}, {"atoms": "Sn6–O7", "group": "OH", "length_ang": 2.011, "bond_order": 0.63, "charge": -0.96, "hydrogen_bonds_accepted": 0, "angle_from_the_leaving_atom": 92}, {"atoms": "Sn6–O8", "group": "OH", "length_ang": 2.041, "bond_order": 0.56, "charge": -0.9, "hydrogen_bonds_accepted": 1, "angle_from_the_leaving_atom": 82}, {"atoms": "Sn6–O9", "group": "OH", "length_ang": 2.035, "bond_order": 0.6, "charge": -0.97, "hydrogen_bonds_accepted": 0, "angle_from_the_leaving_atom": 170}, {"atoms": "Sn6–O11", "group": "OH(O)", "length_ang": 3.026, "bond_order": 0.07, "charge": -0.44, "hydrogen_bonds_accepted": 0, "angle_from_the_leaving_atom": 78}, {"atoms": "Sn6–O12", "group": "OH", "length_ang": 2.005, "bond_order": 0.65, "charge": -0.96, "hydrogen_bonds_accepted": 0, "angle_from_the_leaving_atom": 89}]}, {"point": "intermediate 1", "what": "an intermediate with the bond whole, and a new group other than water on the metal", "molecules": "Sn₂H₁₃O₁₂⁻", "free_energy_at_25_C_kJ_per_mol": {"ωB97M-V": -134.5, "PBE0-D3(BJ)": -113.2, "r²SCAN-D4": -146.1, "LC-ωPBE-D3(BJ)": -125.7, "ωB97M-V in C-PCM": -157.5}, "energy_without_thermal_terms_by_ωB97M-V_kJ_per_mol": -224.7, "centre": "Sn6", "centre's_charge": 1.94, "centre's_neighbours": [{"atoms": "Sn6–O5", "group": "OH(Sn), which leaves", "length_ang": 2.132, "bond_order": 0.41, "charge": -0.86, "hydrogen_bonds_accepted": 0}, {"atoms": "Sn6–O7", "group": "OH", "length_ang": 2.034, "bond_order": 0.6, "charge": -0.97, "hydrogen_bonds_accepted": 0, "angle_from_the_leaving_atom": 172}, {"atoms": "Sn6–O8", "group": "OH", "length_ang": 2.067, "bond_order": 0.52, "charge": -0.92, "hydrogen_bonds_accepted": 1, "angle_from_the_leaving_atom": 84}, {"atoms": "Sn6–O9", "group": "OH", "length_ang": 2.028, "bond_order": 0.6, "charge": -0.97, "hydrogen_bonds_accepted": 0, "angle_from_the_leaving_atom": 92}, {"atoms": "Sn6–O11", "group": "OH(O)", "length_ang": 2.336, "bond_order": 0.26, "charge": -0.42, "hydrogen_bonds_accepted": 0, "angle_from_the_leaving_atom": 84}, {"atoms": "Sn6–O12", "group": "OH", "length_ang": 2.051, "bond_order": 0.53, "charge": -0.88, "hydrogen_bonds_accepted": 1, "angle_from_the_leaving_atom": 86}]}, {"point": "saddle 2", "what": "Between the two ends of its descents, H26 moves from O10 to O14.", "unstable_mode_per_cm": "456i", "that_mode_mostly_changes": ["O14–H26", "O10–H26"], "free_energy_at_25_C_kJ_per_mol": {"ωB97M-V": -136.8, "PBE0-D3(BJ)": -117.8, "r²SCAN-D4": -153.2, "LC-ωPBE-D3(BJ)": -130.1, "ωB97M-V in C-PCM": -157.7}, "energy_without_thermal_terms_by_ωB97M-V_kJ_per_mol": -219.7, "note": "By ωB97M-V, with the thermal terms, it lies under a neighbouring minimum, and so is no barrier from that side.", "centre": "Sn6", "centre's_charge": 1.93, "centre's_neighbours": [{"atoms": "Sn6–O5", "group": "OH(Sn), which leaves", "length_ang": 2.152, "bond_order": 0.39, "charge": -0.86, "hydrogen_bonds_accepted": 0}, {"atoms": "Sn6–O7", "group": "OH", "length_ang": 2.029, "bond_order": 0.6, "charge": -0.97, "hydrogen_bonds_accepted": 0, "angle_from_the_leaving_atom": 92}, {"atoms": "Sn6–O8", "group": "OH", "length_ang": 2.037, "bond_order": 0.59, "charge": -0.97, "hydrogen_bonds_accepted": 0, "angle_from_the_leaving_atom": 177}, {"atoms": "Sn6–O9", "group": "OH", "length_ang": 2.073, "bond_order": 0.51, "charge": -0.93, "hydrogen_bonds_accepted": 1, "angle_from_the_leaving_atom": 83}, {"atoms": "Sn6–O10", "group": "OH(O)", "length_ang": 2.245, "bond_order": 0.33, "charge": -0.47, "hydrogen_bonds_accepted": 0, "angle_from_the_leaving_atom": 86}, {"atoms": "Sn6–O12", "group": "OH", "length_ang": 2.066, "bond_order": 0.5, "charge": -0.88, "hydrogen_bonds_accepted": 1, "angle_from_the_leaving_atom": 85}], "other_changing_bonds": [{"atoms": "O10–H26", "length_ang": 1.203, "bond_order": 0.42}, {"atoms": "O14–H26", "length_ang": 1.207, "bond_order": 0.42}]}, {"point": "intermediate 2", "what": "an intermediate with the bond whole, and a new group other than water on the metal", "molecules": "Sn₂H₁₃O₁₂⁻", "free_energy_at_25_C_kJ_per_mol": {"ωB97M-V": -128.2, "PBE0-D3(BJ)": -103.6, "r²SCAN-D4": -139.9, "LC-ωPBE-D3(BJ)": -115.2, "ωB97M-V in C-PCM": -145.0}, "energy_without_thermal_terms_by_ωB97M-V_kJ_per_mol": -232.0, "centre": "Sn6", "centre's_charge": 1.93, "centre's_neighbours": [{"atoms": "Sn6–O5", "group": "OH(Sn), which leaves", "length_ang": 2.153, "bond_order": 0.39, "charge": -0.86, "hydrogen_bonds_accepted": 0}, {"atoms": "Sn6–O7", "group": "OH", "length_ang": 2.037, "bond_order": 0.59, "charge": -0.98, "hydrogen_bonds_accepted": 0, "angle_from_the_leaving_atom": 91}, {"atoms": "Sn6–O8", "group": "OH₂", "length_ang": 2.255, "bond_order": 0.3, "charge": -0.73, "hydrogen_bonds_accepted": 0, "angle_from_the_leaving_atom": 81}, {"atoms": "Sn6–O9", "group": "OH", "length_ang": 2.029, "bond_order": 0.59, "charge": -0.97, "hydrogen_bonds_accepted": 0, "angle_from_the_leaving_atom": 91}, {"atoms": "Sn6–O11", "group": "O(O)", "length_ang": 2.134, "bond_order": 0.44, "charge": -0.54, "hydrogen_bonds_accepted": 1, "angle_from_the_leaving_atom": 86}, {"atoms": "Sn6–O12", "group": "OH", "length_ang": 2.034, "bond_order": 0.59, "charge": -0.97, "hydrogen_bonds_accepted": 0, "angle_from_the_leaving_atom": 167}]}, {"point": "held point 1", "what": "No lower saddle was found for this part, in which Sn6–O5 breaks. In its place this is the structure relaxed with O5–Sn6 held apart, from which DFT falls to the bonded side when it's let go.", "force_left_on_that_bond_eV_per_ang": 0.03, "free_energy_at_25_C_kJ_per_mol": {"ωB97M-V": -89.8, "PBE0-D3(BJ)": -73.2, "r²SCAN-D4": -102.4, "LC-ωPBE-D3(BJ)": -80.6, "ωB97M-V in C-PCM": -111.4}, "energy_without_thermal_terms_by_ωB97M-V_kJ_per_mol": -178.5, "centre": "Sn6", "centre's_charge": 1.95, "centre's_neighbours": [{"atoms": "Sn6–O5", "group": "OH(Sn), which leaves", "length_ang": 3.649, "bond_order": 0, "charge": -0.9, "hydrogen_bonds_accepted": 1}, {"atoms": "Sn6–O7", "group": "OH", "length_ang": 2.078, "bond_order": 0.51, "charge": -0.89, "hydrogen_bonds_accepted": 1, "angle_from_the_leaving_atom": 84}, {"atoms": "Sn6–O8", "group": "OH", "length_ang": 2.038, "bond_order": 0.6, "charge": -0.97, "hydrogen_bonds_accepted": 0, "angle_from_the_leaving_atom": 89}, {"atoms": "Sn6–O9", "group": "OH", "length_ang": 2.041, "bond_order": 0.55, "charge": -0.89, "hydrogen_bonds_accepted": 1, "angle_from_the_leaving_atom": 69}, {"atoms": "Sn6–O11", "group": "O(O)", "length_ang": 2.069, "bond_order": 0.55, "charge": -0.59, "hydrogen_bonds_accepted": 0, "angle_from_the_leaving_atom": 58}, {"atoms": "Sn6–O12", "group": "OH", "length_ang": 2.008, "bond_order": 0.65, "charge": -0.94, "hydrogen_bonds_accepted": 0, "angle_from_the_leaving_atom": 178}]}, {"point": "the products' complex", "molecules": "SnH₈O₆ + SnH₅O₆⁻", "free_energy_at_25_C_kJ_per_mol": {"ωB97M-V": -94.7, "PBE0-D3(BJ)": -77.1, "r²SCAN-D4": -107.5, "LC-ωPBE-D3(BJ)": -84.8, "ωB97M-V in C-PCM": -110.2}, "energy_without_thermal_terms_by_ωB97M-V_kJ_per_mol": -191.2, "centre": "Sn6", "centre's_charge": 1.95, "centre's_neighbours": [{"atoms": "Sn6–O5", "group": "OH(Sn), which leaves", "length_ang": 3.778, "bond_order": 0, "charge": -0.87, "hydrogen_bonds_accepted": 2}, {"atoms": "Sn6–O7", "group": "OH", "length_ang": 2.047, "bond_order": 0.55, "charge": -0.9, "hydrogen_bonds_accepted": 1}, {"atoms": "Sn6–O8", "group": "OH", "length_ang": 2.017, "bond_order": 0.65, "charge": -0.94, "hydrogen_bonds_accepted": 0}, {"atoms": "Sn6–O9", "group": "OH", "length_ang": 1.997, "bond_order": 0.67, "charge": -0.97, "hydrogen_bonds_accepted": 0}, {"atoms": "Sn6–O11", "group": "O(O)", "length_ang": 2.143, "bond_order": 0.43, "charge": -0.54, "hydrogen_bonds_accepted": 1}, {"atoms": "Sn6–O12", "group": "OH", "length_ang": 2.038, "bond_order": 0.59, "charge": -0.97, "hydrogen_bonds_accepted": 0}]}], "barrier": {"at_25_C_kJ_per_mol": {"ωB97M-V": 44.7, "PBE0-D3(BJ)": 39.9, "r²SCAN-D4": 43.7, "LC-ωPBE-D3(BJ)": 45.0, "ωB97M-V in C-PCM": 47.3}, "range_over_the_methods_kJ_per_mol": 7.4, "that_range_as_percent_of_ωB97M-V's_barrier": 17, "by_ωB97M-V_it_runs": "from intermediate 1 to held point 1", "its_parts_by_ωB97M-V_kJ_per_mol": {"energy_in_a_vacuum": 53.1, "the_continuum": -6.8, "zero_point_energy": -1.8, "thermal_enthalpy": -0.5, "minus_T_times_entropy": 0.8}, "the_same_rise_by_the_structures'_B3LYP-D4_kJ_per_mol": 37.5}, "rates": [{"celsius": 25, "barrier_by_ωB97M-V_kJ_per_mol": 44.7, "log10_of_the_rate_per_second_with_1_mol_per_L_of_etchant": {"ωB97M-V": 5.0, "PBE0-D3(BJ)": 5.8, "r²SCAN-D4": 5.1, "LC-ωPBE-D3(BJ)": 4.9, "ωB97M-V in C-PCM": 4.5}}, {"celsius": 80, "barrier_by_ωB97M-V_kJ_per_mol": 45.2, "log10_of_the_rate_per_second_with_1_mol_per_L_of_etchant": {"ωB97M-V": 6.2, "PBE0-D3(BJ)": 6.9, "r²SCAN-D4": 6.3, "LC-ωPBE-D3(BJ)": 6.1, "ωB97M-V in C-PCM": 5.8}}], "net_reaction": {"about": "That bond's reaction with the neutral reagent, between separate molecules in the continuum with no explicit water, each at 1 mol/L but for water, which is pure. Against eight measured equilibria, ωB97M-V's net reactions are 28 kJ/mol (109%) too favourable for the four in which HF replaces a borate's OH, and 6 (47%) off on average for the rest.", "smiles": "OO + [OH][Sn]([OH])([OH])[O][Sn]([OH])([OH])[OH] >> O[O][Sn]([OH])([OH])[OH] + [OH][Sn]([OH])([OH])[OH]", "free_energy_at_25_C_kJ_per_mol": {"ωB97M-V": 8.7, "PBE0-D3(BJ)": 9.1, "r²SCAN-D4": 5.0, "LC-ωPBE-D3(BJ)": 11.4, "CCSD(T)": 12.4, "ωB97M-V in C-PCM": 11.3}, "energy_without_thermal_terms_by_ωB97M-V_kJ_per_mol": 29.5}, "other_saddles_or_held_points": {"about": "These are the structures' own B3LYP-D4 energies, with no thermal terms, above the reactants' complex. None is on the paths above.", "list": [{"between": ["the products' complex", "intermediate 1"], "is_a_saddle": true, "energy_kJ_per_mol": 50.6, "changing_bonds_ang": ["O–Sn 3.13"]}, {"between": ["the products' complex", "an intermediate with the bond whole, and a new group other than water on the metal"], "is_a_saddle": true, "energy_kJ_per_mol": 53.7, "changing_bonds_ang": ["O–Sn 3.42"]}, {"between": ["intermediate 1", "an intermediate with the bond whole, and a new group other than water on the metal"], "is_a_saddle": true, "energy_kJ_per_mol": 57.2, "changing_bonds_ang": ["O–H 1.24", "O–H 1.51", "O–H 1.04", "O–H 1.18"]}]}, "starts_in_the_search": 10711, "doubts": ["Some of these results are doubtful; see the notes after them."], "series": ["M(OH)₃–OM(OH)₃, in which what changes is the element M", "Sn(OH)₃ bound to a metal through O, in which what changes is the group that leaves", "Sn(OH)₃–OSn(OH)₃ with each etchant"], "structures_ang": {"the separate cluster": ["O -0.421 2.334 -2.634", "Sn 0.180 0.632 -1.827", "O -1.184 -0.805 -1.900", "O 1.748 0.266 -2.974", "O 0.705 0.895 0.064", "Sn 0.072 -0.106 1.635", "O -0.636 1.274 2.857", "O -1.339 -1.302 0.886", "O 1.493 -1.067 2.622", "H -1.204 2.687 -2.177", "H -1.347 -1.128 -0.982", "H 2.152 -0.593 -2.761", "H -0.697 0.946 3.771", "H -1.331 -2.187 1.290", "H 1.810 -1.846 2.132"], "the reactants' complex": ["O -2.177 0.686 1.460", "Sn -1.218 -1.075 1.115", "O -2.807 -2.003 0.227", "O -1.459 -1.803 3.009", "O -0.560 -0.291 -0.804", "Sn 0.280 1.523 -1.517", "O 0.660 0.006 1.811", "O 1.205 3.198 -2.208", "O 1.944 0.428 -1.858", "O 2.492 -2.263 -0.092", "O 2.724 -0.891 0.291", "O 0.031 2.181 0.380", "O -1.221 1.678 -2.835", "O 0.031 -2.645 0.670", "H -1.628 1.422 1.129", "H -3.530 -1.371 0.097", "H -2.023 -1.208 3.527", "H 1.456 -0.362 1.340", "H 0.578 0.933 1.462", "H 2.639 0.966 -2.271", "H 2.483 -0.380 -0.543", "H 0.363 3.086 0.488", "H 0.571 3.923 -2.326", "H -1.882 0.984 -2.675", "H -0.492 -1.000 -1.463", "H 1.535 -2.418 0.205", "H 0.006 -3.305 1.381"], "saddle 1": ["O 1.131 -1.543 -0.220", "Sn -0.371 -1.094 -1.570", "O 0.865 -0.340 -2.996", "O -0.417 -2.962 -2.388", "O -0.464 0.756 -0.500", "Sn 0.784 1.909 0.809", "O 0.550 3.574 -0.295", "O -0.839 1.745 2.037", "O 1.810 2.806 2.320", "O -0.718 -0.837 2.422", "O 0.712 -0.765 2.224", "O 2.376 0.909 0.113", "O -1.690 -1.889 0.133", "O -2.119 -0.457 -2.404", "H 1.518 -2.414 -0.395", "H 1.618 0.109 -2.581", "H -0.994 -3.547 -1.872", "H 0.087 3.372 -1.123", "H -0.670 2.209 2.874", "H 2.762 2.796 2.133", "H 0.847 -1.179 1.311", "H 2.120 -0.018 -0.095", "H -1.384 1.061 -0.449", "H -2.621 -1.631 0.023", "H -1.402 -1.524 1.017", "H -0.950 0.142 2.350", "H -2.539 -1.191 -2.878"], "intermediate 1": ["O -2.225 -1.165 -1.952", "Sn -0.323 -1.578 -1.334", "O -1.034 -1.892 0.583", "O -0.280 -3.592 -1.653", "O -0.113 0.506 -0.788", "Sn 0.480 1.650 0.910", "O 0.965 2.530 2.678", "O -1.444 2.401 0.817", "O 1.447 3.004 -0.250", "O -2.020 0.458 2.449", "O -0.681 0.028 2.125", "O 2.009 0.297 1.107", "O 1.684 -1.747 -0.364", "O 0.633 -1.193 -3.096", "H -2.233 -0.992 -2.906", "H -0.698 -2.721 0.959", "H 0.138 -3.792 -2.505", "H 0.265 3.140 2.960", "H -1.492 3.284 1.215", "H 1.336 2.793 -1.190", "H -0.832 -0.812 1.497", "H 2.197 0.098 2.037", "H -0.823 0.990 -1.242", "H 2.402 -1.771 -1.018", "H 1.876 -0.948 0.256", "H -2.083 1.274 1.868", "H 0.847 -0.250 -3.162"], "saddle 2": ["O -0.074 1.746 -3.501", "Sn 0.554 0.677 -1.889", "O 1.580 -0.652 -3.036", "O -1.260 -0.564 -2.085", "O 0.853 -0.551 -0.148", "Sn -0.312 -1.102 1.576", "O 0.437 -2.987 1.551", "O -1.443 -1.536 3.213", "O 1.220 -0.163 2.608", "O -1.117 0.994 1.524", "O -0.350 1.902 2.354", "O -1.822 -1.443 0.207", "O 2.188 1.782 -1.371", "O -0.797 1.816 -0.719", "H 0.552 1.645 -4.235", "H 2.016 -1.316 -2.480", "H -1.113 -1.323 -2.675", "H 1.108 -3.077 0.857", "H -1.870 -0.734 3.551", "H 1.269 -0.496 3.518", "H 0.421 1.311 2.601", "H -2.686 -1.156 0.542", "H 1.767 -0.411 0.149", "H -1.555 -0.953 -1.166", "H 1.978 2.395 -0.650", "H -0.963 1.434 0.415", "H -0.578 2.761 -0.710"], "intermediate 2": ["O 1.877 1.421 -2.982", "Sn 1.384 0.753 -1.127", "O 1.789 -1.248 -1.381", "O -0.607 0.078 -2.050", "O 0.837 0.083 0.853", "Sn -1.024 -0.628 1.669", "O -0.097 -2.268 2.445", "O -1.792 1.181 0.562", "O -0.800 0.534 3.318", "O -0.328 -2.625 -0.416", "O -1.314 -1.579 -0.219", "O -2.958 -0.964 2.205", "O 0.235 2.364 -0.531", "O 3.190 1.376 -0.441", "H 1.186 1.194 -3.623", "H 1.958 -1.451 -2.314", "H -1.019 -0.577 -1.390", "H 0.085 -2.863 1.697", "H -1.053 1.743 0.134", "H 0.092 0.913 3.340", "H -1.237 0.813 -2.123", "H -3.371 -1.586 1.587", "H 1.534 -0.507 1.185", "H -2.284 1.769 1.158", "H 0.007 2.924 -1.291", "H 0.469 -2.140 -0.786", "H 3.241 1.292 0.523"], "held point 1": ["O 1.326 -0.093 -3.348", "Sn 1.575 0.536 -1.426", "O 0.955 -1.538 -0.872", "O -0.590 0.958 -1.594", "O 1.306 0.977 0.557", "Sn -1.849 -0.465 1.690", "O -2.347 -0.395 -0.326", "O -1.161 -0.332 3.604", "O -0.492 -1.915 1.215", "O -0.481 2.080 2.129", "O -1.624 1.571 1.398", "O -3.611 -1.206 2.303", "O 3.525 -0.037 -1.223", "O 1.969 2.457 -1.970", "H 2.192 -0.285 -3.740", "H 0.375 -1.670 -0.039", "H -1.280 0.369 -1.104", "H 0.067 -2.128 1.980", "H -2.493 -1.281 -0.693", "H 0.517 -2.007 -1.601", "H -0.875 1.004 -2.521", "H -4.195 -1.372 1.546", "H 1.945 0.485 1.096", "H -0.684 0.512 3.674", "H 3.587 -0.996 -1.096", "H 0.273 1.758 1.547", "H 2.068 3.014 -1.183"], "the products' complex": ["O -3.713 -0.653 0.458", "Sn -2.000 -0.782 -0.633", "O -2.049 -2.725 -1.247", "O -0.052 -0.622 -1.738", "O -0.903 -1.145 1.077", "Sn 2.362 0.716 0.693", "O 1.615 1.295 -1.123", "O 3.273 1.853 2.087", "O 1.865 -1.180 1.074", "O -0.011 0.910 2.526", "O 0.489 1.544 1.324", "O 4.170 0.180 -0.081", "O -2.876 -0.068 -2.322", "O -1.531 1.326 -0.185", "H -4.488 -0.635 -0.125", "H -1.636 -3.303 -0.587", "H -1.311 -1.865 1.583", "H 2.324 1.318 -1.787", "H 2.607 2.339 2.600", "H 0.881 -1.267 1.070", "H 0.485 -1.428 -1.658", "H 4.832 0.870 0.081", "H 0.571 0.152 -1.524", "H -2.332 -0.267 -3.099", "H -0.676 1.465 0.377", "H -0.447 0.098 2.140", "H -1.448 1.875 -0.982"]}, "notes_on_the_results": {"doubts": ["The highest point of the climb is held point 1, and no saddle, so the barrier is only a rough one."]}, "run_times": ["search by a learned potential (OrbMol-v2) plus a model of solvation (27 atoms): 758 s on 32 vCPUs (AMD EPYC).", "convergence of saddles, with the descents to their ends, by B3LYP-D4 in C-PCM water, in PySCF, 11 runs (27 atoms): 329 to 1,161 s each on 16 vCPUs (AMD EPYC, Intel Xeon).", "relaxation of the lowest candidates by B3LYP-D4 in C-PCM water, in PySCF, 8 runs (27 atoms): 222 to 814 s each on 16 vCPUs (AMD EPYC, Intel Xeon).", "search by a learned potential (OrbMol-v2) plus a model of solvation, 5 runs (12 to 27 atoms): 128 to 2,040 s each on 16 vCPUs (AMD EPYC, Intel Xeon).", "vibrations by B3LYP-D4 in C-PCM water, in PySCF, 7 runs (27 atoms): 731 to 2,129 s each on 32 vCPUs (AMD EPYC, Intel Xeon).", "def2-TZVPD single points in PySCF, in four functionals in SMD water, and in ωB97M-V also in C-PCM and a vacuum, 17 runs (27 atoms): 669 to 1,383 s each on 8 vCPUs (AMD EPYC, Intel Xeon).", "relaxation of the lowest candidates by B3LYP-D4 in C-PCM water, in PySCF (15 atoms): 288 s on 8 vCPUs (AMD EPYC).", "vibrations by B3LYP-D4 in C-PCM water, in PySCF (15 atoms): 254 s on 16 vCPUs (AMD EPYC).", "relaxation of the lowest candidates by B3LYP-D4 in C-PCM water, in PySCF, 5 runs (4 to 12 atoms): 19 to 162 s each on 4 vCPUs (AMD EPYC).", "vibrations by B3LYP-D4 in C-PCM water, in PySCF, 5 runs (4 to 12 atoms): 13 to 175 s each on 4 vCPUs (AMD EPYC, Intel Xeon).", "search by a learned potential (OrbMol-v2) plus a model of solvation, with no result as it stopped with an error: 42 s on 16 vCPUs (Intel Xeon).", "def2-TZVPD single points in PySCF, in four functionals in SMD water, and in ωB97M-V also in C-PCM and a vacuum, 6 runs (4 to 15 atoms): 22 to 378 s each on 4 vCPUs (AMD EPYC, Intel Xeon).", "search by a learned potential (OrbMol-v2) plus a model of solvation, 3 runs (4 to 10 atoms): 60 to 230 s each on 4 vCPUs (AMD EPYC)."]}